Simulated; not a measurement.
{"formula": "SrO2", "space_group": "C2/c", "property": "relaxed structure and formation energy", "method": {"name": "r²SCAN", "program": "dft", "known_error": "On oxides and halides in our tests, it missed measured formation enthalpies by 0.07 eV per atom and volumes by 1% on average. Its competing phases and elements may have used any of our builds. Put on one zero, their energies agreed within 0.13 meV per atom in nine of ten, but about one magnetic run in fifty ended in another state."}, "notes": ["A learned potential took the relaxation's first steps, and DFT finished it. No distortion of lower symmetry was looked for, except any that an order of spins or orbitals brings, so the crystal may be unstable against one.", "The hull is built from a list of measured and predicted phases of these elements, in the same method. Most of those were relaxed by a learned potential and then loosely by DFT, which in a few left the potential's cell as it was.", "The formation energy is relative to fcc Sr (ferromagnetic in r²SCAN, unlike the real metal; the moments lower that metal by about 8 meV per Sr atom) and O₂ molecules.", "The gap in r²SCAN is typically 20 to 30% too narrow, by our tests."], "values": {"formation_energy_eV_per_atom": -2.092, "energy_above_hull_meV_per_atom": 6, "cohesive_energy_eV_per_atom": 4.58, "band_gap_eV": 3.59, "gap_is_direct": false, "least_direct_gap_eV": 3.97, "density_g_per_cm3": 4.42, "volume_Å3_per_atom": 14.99, "magnetic_order": "none", "dimensions_of_bonding": 3, "is_polar": false, "nearest_neighbours_Å": {"O–O": 1.49, "Sr–O": 2.55}, "neighbours": {"Sr": "8 O (4 at 2.55, 2 at 2.56 and 2 at 2.57 Å) [2 more O at 3.40 Å]", "O": "1 O at 1.49 Å and 4 Sr (2 at 2.55, 1 at 2.56 and 1 at 2.57 Å)"}, "shortest_distances_of_other_pairs_Å": {"Sr–Sr": 3.79}, "lowest_mixture_of_other_formulas": [{"formula": "SrO", "space_group": "Fm-3m", "share_of_atoms": 0.667, "formation_energy_eV_per_atom": -2.976, "structure_is_from": "the Materials Project"}, {"formula": "O2", "space_group": "C2/m", "share_of_atoms": 0.333, "formation_energy_eV_per_atom": -0.028, "structure_is_from": "the Materials Project"}], "energy_above_that_mixture_meV_per_atom": -99}, "measured": ["Measured on SrO2 (tetragonal, I4/mmm): density 4.78 g/cm³ (298 K).", "Measured on SrO2 (tetragonal, I4/mmm): density 4.71 g/cm³ (X-ray density).", "Measured on SrO2 (I4/mmm): formation enthalpy -633.4 kJ/mol (298 K).", "Measured on SrO2 (I4/mmm): formation enthalpy -153.6 kcal/mol (298 K).", "Measured on SrO2 (I4/mmm): volume 13.76 Å³/atom (diffraction)."], "structure": {"cell": {"a": 7.241, "b": 3.811, "c": 7.443, "beta": 118.89}, "sites": [["Sr", "4e", 0, 0.1621, 0.25], ["O", "8f", 0.2347, 0.1639, 0.082]], "relaxed_in": "r²SCAN", "before_relaxation": {"source": "a calculated one from the Open Quantum Materials Database", "space_group": "C2/c", "cell": {"a": 7.139, "b": 3.853, "c": 7.399, "beta": 117.81}, "sites": [["Sr", "4e", 0, 0.1506, 0.25], ["O", "8f", 0.2415, 0.152, 0.0838]]}}, "notes_on_the_results": {"notes": ["Through its 8 O, Sr shares edges with 12 Sr.", "The crystal lies 6 meV per atom above another structure of this formula, one from OQMD in space group C2/c too but with its atoms arranged differently. That structure has a formation energy of −2.097 eV per atom and 14.6 Å³ per atom, and is listed with 6 atoms in its primitive cell. On its own mesh of k-points, that structure's gap is 3.7 eV in r²SCAN.", "Another structure of this formula, a measured one (COD 1010114) in space group I4/mmm, lies 4 meV per atom above the crystal, which counts as a tie, and its volume is about 7% smaller.", "The relaxed crystal is itself among the listed phases, one from OQMD.", "No moments survive from a start with parallel spins.", "The band gap is indirect, from the zone-boundary point k = (1, 0, 0) to a point near k = (0, 0.05, 0). The least direct gap lies at a point near k = (0, 0.14, 0). Here k is in the reciprocal axes of the conventional cell."]}, "run_times": {"relaxation_and_ground_state": ["The learned potential PET-MAD, first guess at the structure, which DFT may not use (6 atoms): 11 s on 4 vCPUs (Intel Xeon).", "r²SCAN single point, 2 runs (6 atoms): 6 s (108 k-points, spin-polarised) and 6 s (450 k-points) on 4 vCPUs (AMD EPYC).", "r²SCAN relaxation (6 atoms, 108 k-points, 6 steps): 5 s on 4 vCPUs (AMD EPYC).", "r²SCAN single point with band energies, 3 runs (6 atoms, 108 k-points): from 5 s (bands at 27 k-points) to 6 s (bands at 184 k-points) on 4 vCPUs, summing to 16 s.", "Together these used 2.9 vCPU-minutes."]}}